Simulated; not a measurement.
{"formula": "YTl3", "space_group": "Pm-3m", "property": "dilute substitutional solute", "of": {"solute": "Si"}, "method": {"name": "r²SCAN supercell, relaxed in a fixed cell and corrected for its strain", "program": "dft", "known_error": "In pure non-magnetic metals, plain r²SCAN missed 22 measured heats of solution by 0.13 eV on average and up to 0.5, 32 changes of volume by 0.6 Å³ and up to 3.8, with transition metals' the worst, and 18 bindings with a vacancy by 0.07 eV and up to 0.2, and all three heats at saturation were 0.3 to 0.7 eV too high; no compound was checked."}, "notes": ["One atom of Si took the place of one of Tl or Y in a supercell of 48 atoms that repeats every 11.6 Å, and the atoms were relaxed in the fixed cell. Each of two unlike sites was calculated.", "The values leave out spin–orbit coupling."], "caution": "The crystal's structure or ground state is in some doubt; see the notes after the results.", "values": {"replaces": "Tl", "heat_of_solution_from_its_element_eV": 0.49, "chemical_potential_of_the_replaced_atom_for_that_heat_from_its_element_eV": -0.07, "heat_of_solution_at_saturation_eV": 1.15, "change_of_volume_Å3_per_solute_atom": -7.1, "strongest_binding_with_a_neighbouring_vacancy_that_is_not_rare_at_that_chemical_potential_eV": 0.02, "that_vacancy_is_of": "Tl"}, "structure": {"cell": {"a": 4.732}, "sites": [["Y", "1a", 0, 0, 0], ["Tl", "3c", 0, 0.5, 0.5]], "relaxed_in": "r²SCAN", "starting_structure": "a measured one from the Crystallography Open Database"}, "ground_state": {"method": "r²SCAN", "program": "dft", "energy_above_hull_meV_per_atom": 0, "magnetic_order": "none"}, "notes_on_the_results": {"notes": ["Its heat of solution on Tl is 0.49 eV, counted from Si (space group Fd-3m). That is for the growth of the host that favours the solute most, with a chemical potential, counted from the element at 0 K, of −0.07 eV for Tl, in equilibrium with solid Y₃Tl₅ from the Materials Project. The heat would be 2.05 eV on Y, in the growth that favours each. So those differences needn't be site preferences. The Si prefers the site of Tl to that of Y by 1.78 eV where the host is grown poorest in Tl, and the site of Tl to that of Y by 1.50 eV where it is poorest in Y. At saturation the heat on Tl is 1.15 eV, with chemical potentials, counted from the elements at 0 K, of −0.60 eV for Si and 0.00 eV for Tl, in equilibrium with elemental Tl and solid YSi from the Materials Project. The higher the heat at saturation, the less dissolves.", "With the Si on Tl, relaxing moves the nearest atoms: 4 Y by 0.29 Å inwards; 8 Tl by 0.03 Å outwards on average. The Si stays on the site, and as nearest neighbours has 4 Y at 3.05 Å and 8 Tl at 3.36 to 3.38 Å. By the cell's stress and the host's bulk modulus, each atom of Si would shrink the crystal by 7.1 Å³, or 27% of a mean atom's volume. This state has no moments, and no run started with one on the solute.", "On Y the Si would change the volume by +8.7 Å³, ends 1.19 Å off the site, and has 4 Tl at 2.77 to 2.80 Å.", "Its binding energy with a vacancy of Tl at 3.35 Å is 0.02 eV, which is too little to tell from none. There the Si, which is on Tl, moves 0.05 Å towards the empty site. With other neighbours it is −0.17 eV for Y at 3.35 Å. Each is counted from the solute and the vacancy in cells of their own, with every cell corrected for its strain. A lone vacancy takes 0.52 eV on Tl and 1.08 eV on Y, in the growth for which the heat of solution is given. A kind that takes over 0.3 eV more than the cheapest is rare, and its binding doesn't count. In the cell that gives the binding of 0.02 eV, one Tl lies 5.8 Å away, about as far as the supercell reaches, yet its bond to one Tl, which is 5.8 Å from the defect, goes from 3.35 to 3.49 Å. So the distortion may be that of the defect and its copies together, and a lone one's may differ.", "No site between the atoms was calculated. Each cell was relaxed again after the Si, or a lone vacancy's neighbour, had been pushed 0.3 Å off its place, so that no symmetry could hold it. That lowered the cell's energy by 0.38 eV for the lone Si on Y, and the results above are for that form. A lower form may still have been missed. Zero-point motion and the entropy of vibrations are left out.", "The remaining notes are on the crystal's structure and ground state.", "Learned potentials relaxed some other structures of this formula and put them higher, and DFT didn't calculate them, so one may still be lower.", "Spin–orbit coupling takes the ground state's density of states at the Fermi level from 0.49 to 0.60 per eV per atom."]}, "run_times": {"this_property": ["Choice of a supercell: 2 s on 16 vCPUs (AMD EPYC).", "r²SCAN single point, 3 runs (4 atoms, 1,500 k-points): 27 to 29 s each on 4 vCPUs (Intel Xeon), summing to 84 s.", "r²SCAN single point, 7 runs (5×5×5 k-mesh): from 72 s (48 atoms) to 4.9 min (47 atoms) on 16 vCPUs, summing to 24 min.", "r²SCAN relaxation in a fixed cell, 19 runs (18 k-points): from 15 s (48 atoms, 3 steps) to 2.6 min (48 atoms, 7 steps) on 16 vCPUs, summing to 22 min.", "Together these used 13 vCPU-hours.", "Its runs, timed or not, include those on the perfect crystal, but not any shared ones behind its elements' energies and its competing phases."]}}